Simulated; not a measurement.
{"formula": "MnC10O2N8H8", "space_group": "P-1", "property": "one free layer's structure and bands, and the energy to peel it off the crystal", "method": {"name": "r²SCAN+rVV10, with HSE06 for the gap that is marked so", "program": "dft", "known_error": "Layers with moments or a Hubbard U are all but untested against measurement, and in our tests of r²SCAN+rVV10 on others its exfoliation energies lay within the wide scatter of measurements for three crystals and 35% under the one measurement for a fourth, the gaps of 11 monolayers were on average a fifth narrower than tunnelling spectra give on a substrate (which itself narrows them), and the ionisation energies of three dichalcogenides were within 0.15 eV of the usual values on a substrate, so that with the narrow gaps their affinities came out 0.4 to 0.6 eV too large, while wide-gap BN's ionisation energy was 1.5 eV too small. Those tests were all without HSE06."}, "notes": ["The gap is called direct or indirect in the zone of the layer's magnetic cell.", "Here k is in the reciprocal vectors of the layer's cell.", "The layer's values leave out spin–orbit coupling.", "The free layer keeps the order of spins that it has within the crystal, and no other was tried.", "The shortest contact between the crystal's layers is N–H.", "The layer was relaxed with about 14 Å of vacuum between its images, keeping its symmetry, and wasn't tested for distortions or unstable vibrations. Its cell is converged to about 0.3% by its stress, with any steps made between relaxations in fixed cells.", "The space group and the ground state are the bulk crystal's, as are the sizes of the errors in the later notes, though their warnings about the method hold for the layer too.", "The remaining notes are on the crystal's structure and ground state.", "Without a U, the gap in r²SCAN+rVV10 of a compound with moments on an open d shell can be several times too narrow.", "r²SCAN+rVV10 can choose the wrong magnetic order, or give one to a crystal that really has none."], "caution": "Some of these results are doubtful; see the notes after them.", "structure": {"free_layer": {"layer_group_in_its_standard_setting": "p-1", "cell": {"a": 6.925, "b": 14.358, "gamma": 97.58}, "columns": ["element", "x", "y", "height_Å", "moment_within_its_sphere_μB"], "atoms": [["Mn", 0.0, 0.0, 0.0, 4.11], ["Mn", 0.5, 0.5, 0.0, -4.11], ["C", 0.4005, 0.3177, -1.885, -0.01], ["C", 0.9005, 0.8177, -1.885, 0.01], ["C", 0.2777, 0.163, -1.713, 0.01], ["C", 0.7777, 0.663, -1.713, -0.01], ["C", 0.4291, 0.8967, -1.709, 0.0], ["C", 0.9291, 0.3967, -1.709, 0.0], ["C", 0.3367, 0.7259, -1.126, -0.01], ["C", 0.8367, 0.2259, -1.126, 0.01], ["C", 0.3384, 0.8196, -0.846, 0.02], ["C", 0.8384, 0.3196, -0.846, -0.02], ["C", 0.1616, 0.6804, 0.846, -0.02], ["C", 0.6616, 0.1804, 0.846, 0.02], ["C", 0.1633, 0.7741, 1.126, 0.01], ["C", 0.6633, 0.2741, 1.126, -0.01], ["C", 0.0709, 0.6033, 1.709, 0.0], ["C", 0.5709, 0.1033, 1.709, 0.0], ["C", 0.2223, 0.337, 1.713, -0.01], ["C", 0.7223, 0.837, 1.713, 0.01], ["C", 0.0995, 0.1823, 1.885, 0.01], ["C", 0.5995, 0.6823, 1.885, -0.01], ["O", 0.2579, 0.5698, -0.6, 0.01], ["O", 0.7579, 0.0698, -0.6, -0.01], ["O", 0.2421, 0.9302, 0.6, -0.01], ["O", 0.7421, 0.4302, 0.6, 0.01], ["N", 0.3716, 0.2331, -2.345, 0.0], ["N", 0.8716, 0.7331, -2.345, 0.0], ["N", 0.4356, 0.3967, -1.575, 0.0], ["N", 0.9356, 0.8967, -1.575, 0.0], ["N", 0.1939, 0.0949, -1.241, 0.0], ["N", 0.6939, 0.5949, -1.241, 0.0], ["N", 0.251, 0.6573, -0.306, 0.02], ["N", 0.751, 0.1573, -0.306, -0.02], ["N", 0.249, 0.8427, 0.306, -0.02], ["N", 0.749, 0.3427, 0.306, 0.02], ["N", 0.3061, 0.4051, 1.241, 0.0], ["N", 0.8061, 0.9051, 1.241, 0.0], ["N", 0.0644, 0.1033, 1.575, 0.0], ["N", 0.5644, 0.6033, 1.575, 0.0], ["N", 0.1284, 0.2669, 2.345, 0.0], ["N", 0.6284, 0.7669, 2.345, 0.0], ["H", 0.4999, 0.8685, -2.561, 0.0], ["H", 0.9999, 0.3685, -2.561, 0.0], ["H", 0.3188, 0.9388, -2.054, 0.0], ["H", 0.8188, 0.4388, -2.054, 0.0], ["H", 0.4017, 0.7012, -2.016, 0.0], ["H", 0.9017, 0.2012, -2.016, 0.0], ["H", 0.036, 0.4437, -1.143, 0.0], ["H", 0.536, 0.9437, -1.143, 0.0], ["H", 0.464, 0.0563, 1.143, 0.0], ["H", 0.964, 0.5563, 1.143, 0.0], ["H", 0.0983, 0.7988, 2.016, 0.0], ["H", 0.5983, 0.2988, 2.016, 0.0], ["H", 0.1812, 0.5612, 2.054, 0.0], ["H", 0.6812, 0.0612, 2.054, 0.0], ["H", 0.0001, 0.6315, 2.561, 0.0], ["H", 0.5001, 0.1315, 2.561, 0.0]], "relaxed_in": "r²SCAN+rVV10"}, "bulk_crystal": {"cell": {"a": 6.227, "b": 7.045, "c": 7.578, "alpha": 70.08, "beta": 81.09, "gamma": 89.63}, "sites": [["Mn", "1a", 0, 0, 0], ["C", "2i", 0.136, 0.488, 0.3414], ["C", "2i", 0.1798, 0.3936, 0.522], ["C", "2i", 0.2569, 0.8792, 0.6408], ["C", "2i", 0.2786, 0.4841, 0.1678], ["C", "2i", 0.289, 0.915, 0.3266], ["O", "2i", 0.0968, 0.3122, 0.846], ["N", "2i", 0.0483, 0.4049, 0.6781], ["N", "2i", 0.1979, 0.9095, 0.7824], ["N", "2i", 0.2563, 0.977, 0.1695], ["N", "2i", 0.3382, 0.8319, 0.4947], ["H", "2i", 0.1881, 0.4283, 0.0813], ["H", "2i", 0.4136, 0.3879, 0.2064], ["H", "2i", 0.3234, 0.3082, 0.5487], ["H", "2i", 0.342, 0.6373, 0.081]], "relaxed_in": "r²SCAN+rVV10", "starting_structure": "a measured one from the Crystallography Open Database"}}, "values": {"exfoliation_energy_meV_per_Å2": 12.4, "exfoliation_energy_meV_per_atom": 21, "layer_band_gap_eV": 1.55, "layer_gap_is_direct": null, "layer_least_direct_gap_eV": 1.55, "layer_least_direct_gap_at": "k = (0.5, 0)", "layer_band_gap_hse06_eV": 2.6, "layer_ionisation_energy_eV": 5.12, "layer_electron_affinity_eV": 3.57, "layer_magnetic_order": "antiferromagnetic", "layer_thickness_between_outermost_nuclei_Å": 5.12, "layer_strain_when_freed_percent": {"least": -1.7, "greatest": -0.1}, "layer_spacing_in_the_crystal_Å": 6.14, "shortest_contact_between_layers_Å": 2.35}, "ground_state": {"method": "r²SCAN+rVV10", "program": "dft", "energy_above_hull_meV_per_atom": 371, "magnetic_order": "antiferromagnetic"}, "notes_on_the_results": {"notes": ["The layer's gap comes out indirect, with its valence top at k = (0.5, 0) and its conduction bottom at a point near k = (0.33, −0.17), but by under 0.1 eV, too little for the method to settle.", "In HSE06, by the DFT code, at the same positions and without spin–orbit coupling, the layer's gap is 2.60 eV. The crystal's gap in HSE06 is 2.58 eV.", "The cell given is the layer's magnetic one, with 2 times the area of its chemical cell."]}, "run_times": {"this_property": ["r²SCAN+rVV10 single point, 15 runs (58 atoms, spin-polarised): from 19 s to 36 s (both of those: 40 k-points) on 16 vCPUs, summing to 6.2 min.", "r²SCAN+rVV10 relaxation in a fixed cell, 10 runs (58 atoms, spin-polarised): from 39 s (8 k-points, cell with vacuum, 7 steps) to 1.8 min (40 k-points, 11 steps) on 16 vCPUs (AMD EPYC), summing to 11 min.", "r²SCAN+rVV10 single point with band energies, 4 runs (58 atoms, 8 k-points, spin-polarised, cell with vacuum): from 63 s (bands at 17 k-points) to 2.2 min (bands at 67 k-points) on 16 vCPUs (AMD EPYC), summing to 6.8 min.", "HSE06 single point with band energies, 2 runs (58 atoms, spin-polarised): 85 s (18 k-points, bands at 5 k-points) and 3.2 min (3 k-points, bands at 7 k-points, cell with vacuum) on 32 vCPUs (AMD EPYC).", "Together these used 9.0 vCPU-hours."]}}